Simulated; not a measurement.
{"material": "amorphous Hf₆₀Y₃₄Si₆ oxide", "nominal_atomic_percent": {"Hf": 21.2, "O": 64.66, "Si": 2.12, "Y": 12.01}, "how_its_cells_were_made": "The learned potential PET-MAD-S 1.6 cooled 6 melts of about 99 atoms (starting temperature 4200 to 4500 K) at 92 to 99 K/ps, with its pressure corrected to DFT's, to 45% of their starting temperature, and then to 300 K in a few ps. VASP, in r²SCAN+rVV10 without spin, then relaxed each glass's atoms and volume at 0 K. Springs kept the hot anions from pairing. So fast a quench leaves more disorder than a real glass has, and the composition may really crystallise or unmix.", "cell": "Number 3 of 6. One cell's values scatter about the glass's.", "atoms_in_the_cell": {"Hf": 21, "O": 64, "Si": 2, "Y": 12}, "structure": {"method": "A learned potential's quench, last relaxed in r²SCAN+rVV10 by our DFT code.", "cubic_cell_side_angstrom": 10.737, "positions_angstrom": {"Hf": [[8.1, 1.1, 7.84], [6.82, 10.2, 10.64], [5.7, 9.91, 5.0], [0.09, 6.37, 3.93], [3.27, 6.88, 3.63], [9.0, 6.88, 1.24], [3.31, 1.95, 0.41], [1.49, 6.96, 0.88], [1.04, 9.87, 3.11], [4.97, 6.22, 6.52], [6.78, 2.79, 10.45], [6.85, 8.76, 7.72], [8.53, 9.79, 2.43], [3.0, 1.27, 4.79], [4.23, 9.44, 1.68], [10.34, 9.19, 5.94], [2.13, 10.04, 9.92], [1.48, 3.17, 2.76], [4.35, 7.19, 9.51], [6.21, 3.45, 5.34], [8.45, 3.94, 2.39]], "O": [[4.79, 3.17, 10.35], [6.78, 8.21, 5.64], [3.15, 6.1, 0.12], [6.45, 10.56, 6.89], [8.45, 6.48, 9.91], [3.71, 5.88, 8.14], [0.77, 8.72, 7.45], [1.05, 8.38, 10.32], [6.35, 9.5, 1.81], [9.83, 5.4, 2.44], [4.83, 4.12, 6.63], [3.12, 9.91, 8.23], [1.4, 7.97, 4.52], [6.46, 1.22, 9.21], [0.0, 7.74, 2.23], [4.35, 10.68, 3.37], [8.84, 3.4, 0.49], [9.38, 2.13, 8.97], [2.74, 1.95, 6.75], [2.46, 8.5, 2.33], [4.08, 10.57, 5.95], [2.68, 1.36, 9.35], [7.3, 0.05, 3.93], [9.67, 7.54, 5.04], [3.64, 8.75, 10.57], [4.56, 8.26, 4.51], [7.39, 5.71, 1.88], [8.09, 10.08, 8.96], [2.6, 0.05, 1.02], [0.25, 0.07, 9.52], [9.88, 10.11, 4.08], [1.49, 10.39, 5.24], [3.21, 6.37, 5.64], [4.79, 8.06, 7.45], [5.0, 2.06, 4.64], [9.49, 4.96, 7.35], [4.65, 5.4, 3.49], [9.55, 0.26, 6.67], [10.46, 2.73, 6.03], [8.59, 8.88, 0.49], [7.51, 2.81, 3.81], [6.03, 8.65, 9.59], [1.02, 3.71, 8.29], [6.75, 6.47, 7.9], [5.8, 6.01, 10.3], [5.07, 0.58, 0.63], [4.68, 7.4, 2.03], [7.89, 0.87, 1.05], [1.28, 2.63, 0.74], [2.35, 3.21, 4.56], [7.36, 4.22, 9.17], [6.55, 5.52, 5.23], [3.47, 3.12, 2.05], [0.79, 5.21, 5.62], [10.71, 5.99, 0.09], [8.84, 8.29, 7.36], [8.26, 7.92, 2.9], [6.44, 3.32, 1.6], [1.68, 1.14, 3.19], [10.41, 10.46, 1.73], [1.79, 5.64, 2.75], [7.5, 2.39, 6.43], [10.11, 2.66, 2.89], [9.22, 4.81, 4.81]], "Si": [[10.21, 4.32, 6.03], [7.09, 5.8, 9.36]], "Y": [[4.72, 4.92, 1.33], [2.54, 4.28, 6.73], [9.93, 8.79, 9.24], [4.33, 0.91, 7.87], [9.99, 4.41, 9.42], [6.35, 7.01, 3.41], [2.76, 8.74, 6.37], [0.77, 1.62, 7.84], [5.97, 1.4, 2.67], [8.3, 6.43, 6.19], [10.14, 1.47, 0.49], [9.15, 1.54, 4.69]]}}, "density": {"method": "The volume that VASP's r²SCAN+rVV10 gave after the learned potential's quench.", "known_error": "It was 4% from the measured density (root mean square) in 45 oxide glasses and dense films.", "g_per_cm3": 7.91}, "thermal_conductivity": {"method": "Calculated by the harmonic theory of Allen and Feldman, in r²SCAN+rVV10 without spin, by our plane-wave PAW DFT code. That relaxed the cell's atoms again at its volume, to 0.003 eV/Å, and found its force constants by perturbation theory, at 500 eV and Γ. They were interpolated to 4×4×4 wavevectors, with the long-ranged forces of the Born charges. A mode's diffusivity sums its couplings to the others by the heat flux, and we gave that sum's delta function a Gaussian's standard deviation of 1.1 meV, which is four spacings of the lower half of the modes. The modes have Bose–Einstein statistics, and the structure is frozen at every temperature. Anharmonicity, the long free paths of sound waves, any electrons' heat and a film's interfaces are left out.", "known_error": "It usually reads low, and it failed its check on films. For about 55 bulk oxide glasses at room temperature, it gave a median 0.8 of the measured value, and 0.65 to 1.1 for eight in ten. About a quarter of those were measured as diffusivities, which we multiplied by our own heat capacities. For 19 oxide and nitride films the median was 0.8 too, but that range was 0.5 to 1.6, and it predicted the changes between one laboratory's films no better than assuming none. In–Zn and In–Ga–Zn oxides read 0.45 to 0.75, and no oxide of Hf or Zr could be checked. Other temperatures are nearly unchecked, and the cold values can be much lower still, as Si₃N₄'s was at 100 K.", "at_300_k_w_per_m_k": 0.852, "along_x_y_and_z_at_300_k_w_per_m_k": [0.878, 0.821, 0.855], "by_temperature_w_per_m_k": {"100 K": 0.424, "150 K": 0.587, "200 K": 0.707, "250 K": 0.792, "300 K": 0.852, "400 K": 0.925, "500 K": 0.965, "600 K": 0.989}}, "dielectric_response": {"method": "Perturbation theory in r²SCAN+rVV10 by our DFT code, on a shifted 2×2×2 mesh, with the ions' part from the harmonic modes at Γ. One soft mode can dominate that part in a cell.", "known_error": "These weren't themselves checked against measurements. In 356 oxide cells both constants were a median 2% above those of a method in VASP, whose static constant erred by about 25% against measured oxides. That one was 1.6 to 1.8 times too high for five of nine films with much La or Zr, and only 0.4 to 0.6 of the four highest measured constants, those of Nb₂O₅, SrTa₂O₆, LaLuO₃ and a bismuth borate.", "electronic_dielectric_constant": 4.2, "static_dielectric_constant": 22.4, "mean_born_charges_e": {"Hf": 4.83, "O": -2.42, "Si": 3.39, "Y": 3.87}}, "run_times": ["r²SCAN+rVV10 relaxation, perturbation theory with a field and Allen–Feldman sums in our DFT code (99 atoms): 711 s on 16 vCPUs (AMD EPYC)."]}